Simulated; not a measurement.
{"formula": "C16H38I2N4O2", "space_group": "P-1", "property": "spin–orbit splittings at the band edges", "method": {"name": "r²SCAN with spin–orbit coupling", "program": "dft", "known_error": "In our tests on 11 semiconductors with no atom heavier than tellurium, r²SCAN's split-off energies were typically 5% under the measured ones (in Carrier and Wei, arXiv:cond-mat/0403409), while its gaps are usually too narrow, and its spin splittings have had only one test against measurement (Sakano et al., arXiv:1205.3005)."}, "notes": ["The bands, and so the gap, were made self-consistent with spin–orbit coupling, with no atom moved.", "The crystal has an inversion, which with time reversal keeps every level twofold, so no band's spins are split.", "Coordinates of k are in the reciprocal axes of the conventional cell.", "The remaining notes are on the crystal's structure and ground state.", "In a crystal of molecules, the gap in r²SCAN+rVV10 was typically 35 to 45% narrower than by G₀W₀ in our tests.", "With spin–orbit coupling a gap in r²SCAN+rVV10 is usually too narrow, so it needn't be nearer the real one than the gap without."], "structure": {"cell": {"a": 8.445, "b": 8.52, "c": 8.604, "alpha": 76, "beta": 65.67, "gamma": 74.51}, "sites": [["C", "2i", 0.044, 0.3291, 0.2088], ["C", "2i", 0.1248, 0.6881, 0.6374], ["C", "2i", 0.218, 0.2812, 0.2389], ["C", "2i", 0.2211, 0.3866, 0.3573], ["C", "2i", 0.2501, 0.972, 0.2403], ["C", "2i", 0.2778, 0.8065, 0.3498], ["C", "2i", 0.2864, 0.5834, 0.6662], ["C", "2i", 0.3722, 0.2972, 0.0669], ["H", "2i", 0.0244, 0.768, 0.1361], ["H", "2i", 0.035, 0.4577, 0.1464], ["H", "2i", 0.0491, 0.2603, 0.1135], ["H", "2i", 0.1286, 0.9921, 0.2162], ["H", "2i", 0.1217, 0.3665, 0.4868], ["H", "2i", 0.1195, 0.1076, 0.4424], ["H", "2i", 0.1872, 0.8027, 0.9786], ["H", "2i", 0.1956, 0.5154, 0.3013], ["H", "2i", 0.2759, 0.5899, 0.7955], ["H", "2i", 0.2898, 0.4543, 0.6638], ["H", "2i", 0.3069, 0.7127, 0.2696], ["H", "2i", 0.3425, 0.0797, 0.3689], ["H", "2i", 0.3613, 0.9794, 0.1176], ["H", "2i", 0.3511, 0.3572, 0.3672], ["H", "2i", 0.3641, 0.2366, 0.9727], ["H", "2i", 0.3941, 0.7949, 0.381], ["H", "2i", 0.3668, 0.4282, 0.0162], ["H", "2i", 0.4091, 0.6188, 0.5715], ["H", "2i", 0.4984, 0.2467, 0.0835], ["O", "2i", 0.1442, 0.7148, 0.072], ["N", "2i", 0.1183, 0.7867, 0.5013], ["N", "2i", 0.2356, 0.1053, 0.3321], ["I", "2i", 0.2809, 0.045, 0.745]], "relaxed_in": "r²SCAN+rVV10", "starting_structure": "a measured one from the Crystallography Open Database"}, "values": {"r²SCAN_gap_without_the_coupling_eV": 3.95, "r²SCAN_gap_with_the_coupling_eV": 3.75, "valence_top_at": "zone-boundary point k = (0.5, 0, 0.5)", "conduction_bottom_at": "near k = (0.33, 0.33, 0.67)", "valence_spin_splitting_meV": 0, "valence_spin_splitting_coefficient_α_eV_Å": 0, "conduction_spin_splitting_meV": 0, "conduction_spin_splitting_coefficient_α_eV_Å": 0}, "ground_state": {"method": "r²SCAN+rVV10", "program": "dft", "energy_above_hull_meV_per_atom": 91, "magnetic_order": "none"}, "notes_on_the_results": {"notes": ["Without the coupling, neither edge is a threefold level that lies clear of the other bands, so no split-off energy is given."]}, "run_times": {"this_property": ["r²SCAN single point, 2 runs (62 atoms): 6 s (3×3×3 k-mesh) and 11 s (80 k-points) on 16 vCPUs (AMD EPYC).", "r²SCAN single point with band energies, 2 runs (62 atoms, 3×3×3 k-mesh): 12 s (bands at 59 k-points) and 19 s (bands at 94 k-points) on 16 vCPUs (AMD EPYC).", "r²SCAN+SOC single point with band energies (62 atoms, 3×3×3 k-mesh, with a search for the band edges over many further k-points): 22 s on 16 vCPUs (AMD EPYC).", "Together these used 19 vCPU-minutes."]}}